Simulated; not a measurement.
{"formula": "Rb3K3MgI8", "space_group": "R-3m", "property": "orbital make-up of the electronic states", "method": {"name": "r²SCAN+rVV10, with Löwdin's projections of the states", "program": "our DFT code", "known_error": "In our tests on 61 crystals, our DFT code and VASP agreed within 0.05 eV on a centre and 1 point on a share nine times in ten, but another choice of orbitals often changes a share by 10 to 60% of itself, and typically moves a centre by 0.1 eV, or by 0.3 for an early metal's d and 0.7 for a metal's p."}, "notes": ["Our DFT code projects the states on free atoms' orbitals, made orthogonal by Löwdin's method, and our own script averages over energy, so counts and shares are approximate.", "A shell's centre is the mean energy of the middle 80% of its filled states, over all its element's atoms, and its marks are the means around their 10% and 90% points. Its count includes its share of the bonds, so a formally empty shell has one too.", "Energies are from the valence-band top, and states are counted down to −17 eV. A shell may have gaps between its marks, so its centre is a mean and needn't be a level. Weight in a distant band can pull a mark far out, and the centre too.", "The shares of the highest filled and the lowest empty state are means over any states that are degenerate with them. Those within 0.3 eV can differ, since a flatter band nearby can outweigh that state.", "These states are calculated without spin–orbit coupling, which would split I 5p and Rb 4p.", "The remaining notes are on the crystal's structure and ground state.", "The gap of a halide in r²SCAN+rVV10 is typically 25 to 35% too narrow, by our tests.", "With spin–orbit coupling a gap in r²SCAN+rVV10 is usually too narrow, so it needn't be nearer the real one than the gap without."], "caution": "Some of these results are doubtful; see the notes after them.", "values": {"filled_shells": {"Rb 4p": {"electrons_per_atom": 6.0, "centre_eV": -9.5, "lower_mark_eV": -9.7, "upper_mark_eV": -9.4}, "K 3p": {"electrons_per_atom": 6.0, "centre_eV": -12.36, "lower_mark_eV": -12.4, "upper_mark_eV": -12.3}, "I 5p": {"electrons_per_atom": 5.7, "centre_eV": -0.68, "lower_mark_eV": -1.6, "upper_mark_eV": -0.1}}, "shares_within_0.3_eV_of_the_valence_band_top_percent": {"I 5p": 98, "the rest": 2}, "shares_within_0.3_eV_of_the_conduction_band_bottom_percent": {"I 5p": 9, "the rest": 91}, "shares_of_the_highest_filled_state_percent": {"I 5p": 99, "the rest": 1}, "shares_of_the_lowest_empty_state_percent": {"I 5p": 7, "the rest": 93}}, "structure": {"cell": {"a": 10.095, "c": 23.945}, "sites": [["Rb", "9d", 0.5, 0, 0.5], ["K", "9e", 0.5, 0, 0], ["Mg", "3b", 0, 0, 0.5], ["I", "6c", 0, 0, 0.2543], ["I", "18h", 0.1389, 0.8611, 0.5728]], "relaxed_in": "r²SCAN+rVV10", "starting_structure": "a calculated one from the Alexandria database"}, "ground_state": {"method": "r²SCAN+rVV10", "program": "our DFT code", "energy_above_hull_meV_per_atom": 31, "magnetic_order": "none"}, "notes_on_the_results": {"notes": ["The highest energy at which Rb 4p holds most of the states is −9.36 eV, and the next band begins 6.85 eV above that. The highest energy at which K 3p holds most of the states is −12.31 eV, and the next band begins 1.15 eV above that.", "The rest of the states lies in shells that aren't named, such as most elements' outer s, or in no orbital, as between the atoms. At the conduction-band bottom it is so large that the named shells are a poor description. Most metals' empty p shells aren't projected on, so their neighbours' counts and shares take in part of that weight."]}, "run_times": {"this_property": ["Our DFT code, r²SCAN+rVV10 single point with density of states (15 atoms, 3×3×3 k-mesh, 7×7×7 k-mesh for the density of states): 62 s on 16 vCPUs (Intel Xeon)."]}}